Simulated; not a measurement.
{"formula": "Ga8Al", "space_group": "P-1", "property": "optical response and colour of a metal", "method": {"name": "r²SCAN", "program": "dft", "known_error": "In our tests on 21 metals, its reflectance near 633 nm missed the measured one by 4 percentage points in the median, but by 19 to 28 in copper, TiN and AuAl₂, and in an earlier test by 38 in VN."}, "notes": ["The spectrum is that of independent particles, without local fields or spin–orbit coupling. The free electrons' damping isn't calculated, but taken as 0.1 eV. The transitions between bands are smeared by 0.1 eV, and their lifetimes, which would smooth peaks and dips, are left out.", "A reflectance is a flat surface's at normal incidence, and the colour is that of its mirror reflection in daylight. They and ε are means over polarisations. The film is free-standing and has that mean ε, and the sunlight is AM1.5G. The sphere is far smaller than the wavelength, and a value for a range is a mean over photon energy. The dip is the lowest clear local minimum from 390 to 750 nm, and its place is only rough.", "The lowest plasmon is taken as the first energy at which ε₁ rises through zero with an ε₂ under 2, or under 5 if that zero is sharp. The strongest peak of energy loss can lie far higher. Over 8 eV ε₁ often grazes zero, so the plasmon can be many eV wide, and another zero could have counted. Its energy hasn't been tested against measurement."], "caution": "The crystal's structure or ground state is in some doubt; see the notes after the results.", "structure": {"cell": {"a": 2.737, "b": 7.921, "c": 7.78, "alpha": 77.19, "beta": 84.58, "gamma": 83.51}, "sites": [["Ga", "2i", 0.1528, 0.7002, 0.324], ["Ga", "2i", 0.6344, 0.6465, 0.6478], ["Ga", "2i", 0.566, 0.3246, 0.0137], ["Ga", "2i", 0.4617, 0.9863, 0.6774], ["Al", "1a", 0, 0, 0]], "relaxed_in": "r²SCAN", "starting_structure": "a calculated one from the Alexandria database"}, "values": {"unscreened_plasma_energy_of_free_electrons_eV": 9.2, "least_unscreened_plasma_energy_over_polarisations_eV": 8.42, "polarisation_of_plasmon_and_onset": "in the direction in which the crystal conducts best", "lowest_plasmon_eV": 13.88, "interband_onset_eV": null, "reflectance_percent": {"450 nm": 87, "550 nm": 85, "633 nm": 84, "650 nm": 84}, "permittivity_at_633_nm": {"ε1": -42, "ε2": 34}, "dip_in_reflectance": {"wavelength_nm": 630, "reflectance_percent": 84}, "interband_ε2": {"0.5 eV": 166, "0.75 eV": 88, "1 eV": 65, "1.25 eV": 53, "1.5 eV": 46, "2 eV": 32, "3 eV": 9.3, "5 eV": 1.6}, "plasmonic_quality_−ε1/ε2_at_633_nm": 1.2, "colour_CIELAB": {"L*": 94, "a*": 0, "b*": -1, "C*": 2}, "sunlight_absorbed_by_an_opaque_piece_percent": 13, "daylight_through_a_10_nm_film_percent": 8, "width_of_hyperbolic_range_eV": 0.0, "absorption_of_a_small_sphere_in_water_um2_per_um3": {"400 to 700 nm": 3.7, "700 to 1350 nm": 1.2}, "mean_interband_ε2_from_800_to_2500_nm": 74}, "ground_state": {"method": "r²SCAN", "program": "dft", "energy_above_hull_meV_per_atom": 96, "magnetic_order": "none"}, "notes_on_the_results": {"notes": ["The free electrons' plasma energy is 9.20 eV (10.0 at 29° from c, 9.2 at 25° from b and 8.4 at 31° from a). The plasmon is given for light polarised in the direction in which the crystal conducts best. With the transitions between bands, the lowest plasmon lies at 13.88 eV, where that polarisation's ε₁ rises through zero and ε₂, with the free electrons' part, is 0.10.", "For light polarised in the direction in which the crystal conducts best, the ε₂ of the transitions between bands is already over 1 at 0.3 eV, the lowest energy that is looked at, so no onset is given. A clear window, in which it stays under 1 just above the plasmon, is looked for only where the plasmon lies under 5 eV.", "At 633 nm, depending on the polarisation, the reflectance runs from 80 to 87%, a contrast of 7 points.", "The absorption of a small sphere of it in water has no strong, clear peak between 0.5 and 5 eV, but rises to 30 μm² per μm³ by 5 eV. The sphere's plasmon needs ε₁ near −3.5 and a small ε₂.", "The remaining notes are on the crystal's structure and ground state.", "The crystal's relaxation moved far from the starting structure."]}, "run_times": {"this_property": ["r²SCAN single point with independent-particle optics (9 atoms, 400 k-points, 200-point k-mesh for the optics, 105 bands, k·p interpolation between the k-points): 74 s on 16 vCPUs (AMD EPYC)."]}}